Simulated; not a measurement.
{"formula": "Na3Tl3SnO8", "space_group": "R-3m", "property": "band gap", "method": {"name": "HSE06, without phonons or spin–orbit coupling, but for the values that name the coupling", "program": "dft", "known_error": "In our tests on 31 oxides and halides of Zn, Cd, Ga, In, Ge, Sn or Sb, HSE06's gap was nearly always narrower than the measured one, by 0.55 eV on average."}, "notes": ["The change that spin–orbit coupling makes to the gap is from HSE06 made self-consistent with it."], "values": {"band_gap_eV": 2.16, "gap_type": "direct", "valence_top_at": "Γ", "conduction_bottom_at": "Γ", "least_direct_gap_eV": 2.16, "band_gap_with_spin_orbit_eV": 2.15, "least_direct_gap_with_spin_orbit_eV": 2.15}, "structure": {"cell": {"a": 6.65, "c": 16.575}, "sites": [["Na", "9d", 0.5, 0, 0.5], ["Tl", "9e", 0.5, 0, 0], ["Sn", "3a", 0, 0, 0], ["O", "6c", 0, 0, 0.2598], ["O", "18h", 0.1517, 0.8483, 0.0694]], "relaxed_in": "r²SCAN", "starting_structure": "a calculated one from the Alexandria database"}, "ground_state": {"method": "r²SCAN", "program": "dft", "energy_above_hull_meV_per_atom": 22, "band_gap_eV": 1.31, "band_gap_with_spin_orbit_eV": 1.3, "magnetic_order": "none"}, "run_times": {"this_property": ["HSE06 single point (15 atoms, 4×4×4 k-mesh): 10 s on 16 vCPUs (AMD EPYC).", "HSE06 single point with band energies (15 atoms, 16 k-points, bands at 1 k-point): 10 s on 16 vCPUs (Intel Xeon).", "HSE06+SOC single point with band energies (15 atoms, 16 k-points, bands at 1 k-point): 55 s on 16 vCPUs (Intel Xeon).", "Together these used 20 vCPU-minutes."]}}